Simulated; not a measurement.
{"title": "The resistivity that dilute Rh adds to Al", "method": "Plane-wave PAW DFT in our DFT code, at 570 eV with a Fermi–Dirac smearing of 0.1 eV. In a small cell of 64 sites, r²SCAN relaxed each defect from one or more shaken starts with no symmetry, and the lowest end was searched for lower electronic and magnetic states in each functional but LAK, which is run without spin, and only where r²SCAN finds no moment. A moment that gains under 0.01 eV is dropped. That form, and up to two within 0.2 eV of it, were then relaxed with their symmetry held in a large cell of 216 sites at the crystal's own lattice, which chose between them. The resistivity is that of a lone defect in the infinite metal, to all orders in the large cell's self-consistent potential (on 4×4×4 k-points), and is averaged over its equivalent sites and orientations. One at.% is one defect for each 100 of the crystal's atoms. PBEsol, RPBE and LAK take the same structure, scaled to their own volume of the crystal. It's the cold, dilute limit, with no phonons, clusters or Kondo effect, and with no spin–orbit coupling unless that is named.", "our tests": "In our r²SCAN tests on about ten symmetric defects in six good metals, a denser mesh or a smearing of 0.04 eV changed the resistivity by at most 2%, and a cell of half the size by at most 4% (or 5% for one very weak scatterer). On 28 impurities' places, about twice as many fresh starts of the same kinds found nothing lower by more than about 0.01 eV, but other kinds of start often did. The functionals' spread is no bound on the error. Where H, B, C, N, O, F, P, S, Cl or Ar stands for a host atom, it was also searched from farther off that site. That found a lower form or pair at about one site in five, as their records say. Other guests had that search only in a few roomy hosts. About 600 of the searched sites also had a wider search in VASP, which led to a still lower form or pair at about 4% of them, so some of the rest probably have one too.", "lab check": "This method passed its lab check on elemental metals. The main method differed from the measured residual resistivities of 67 solutes and vacancies, in 12 elemental metals, by 30% on average, where our limit for passing is 35%. The 6 vacancies were off by a factor of 1.6 on average (5 too high), and the 12 solutes in cobalt by a factor of 1.6 on average (11 too low). The worst was a magnetic solute, too low by a factor of 4.9 in r²SCAN, but within a quarter in three other functionals. The main method differed from 6 less certain values, among them Ru's only two, by a factor of 2.3 on average. We found no measurement for Rh, Ir or a compound.", "host": {"formula": "Al", "structure": "fcc", "space group": "Fm-3m (225)", "a, b and c in r²SCAN, Å": [3.995, 3.995, 3.995]}, "defects": [{"defect": "Rh on the Al site", "the added resistivity in the dilute limit, in µΩ·cm per at.%, as a mean over directions": {"r²SCAN": 4.16, "PBEsol": 3.88, "RPBE": 3.77, "LAK": 4.23}, "the methods' range, as % of their mean": 11, "that resistivity from the small cell, in r²SCAN": {"relaxed": 4.15, "with the host's atoms left on their sites": 4.2}, "the relaxed defect, in r²SCAN": {"nearest atoms' distances from it, Å (and those of their sites in the perfect crystal)": ["12 Al at 2.77 (2.83)"], "largest move of a host atom, Å": 0.06, "swelling of the crystal at a fixed number of sites, Å³, from the stress": -7.2}, "search": {"starts": 1}}], "series": ["The resistivity of Rh in place of an atom in conductors for wiring", "The resistivity of foreign atoms on the Al site of Al"], "structures, in r²SCAN": {"crystal": {"primitive vectors, Å": [[0.0, 1.9977, 1.9977], [1.9977, 0.0, 1.9977], [1.9977, 1.9977, 0.0]], "atoms, Å": ["Al 0 0 0"], "supercell, in primitive vectors": [[6, 0, 0], [0, 6, 0], [0, 0, 6]]}, "Rh on the Al site": {"place in the crystal, Å": [0.0, 0.0, 0.0], "nearest atoms, from there": ["Rh 0 0 0", "Al 1.957 1.957 0", "Al -1.957 -1.957 0", "Al 1.957 0 1.957", "Al 0 -1.957 1.957", "Al -1.957 0 -1.957", "Al 0 1.957 -1.957", "Al 0 1.957 1.957", "Al -1.957 0 1.957", "Al -1.957 1.957 0", "Al 0 -1.957 -1.957", "Al 1.957 0 -1.957", "Al 1.957 -1.957 0", "Al 0 0 4.019", "Al 0 4.019 0", "Al -4.019 0 0", "Al 4.019 0 0", "Al 0 -4.019 0", "Al 0 0 -4.019"]}}, "run_times": ["r²SCAN relaxation of the perfect crystal in our DFT code (1 atoms): 3 s on 8 vCPUs (AMD EPYC).", "r²SCAN relaxations from several starts, without symmetry, in our DFT code (64 atoms): 228 s on 16 vCPUs (AMD EPYC 9755).", "r²SCAN search for lower electronic states in our DFT code (64 atoms): 85 s on 16 vCPUs (Intel Xeon).", "PBEsol stresses of the perfect crystal, for its volume, in our DFT code (1 atoms): 5 s on 8 vCPUs (AMD EPYC).", "PBEsol search for lower electronic states in our DFT code (64 atoms): 42 s on 16 vCPUs (Intel Xeon).", "RPBE stresses of the perfect crystal, for its volume, in our DFT code (1 atoms): 6 s on 8 vCPUs (AMD EPYC).", "RPBE search for lower electronic states in our DFT code (64 atoms): 45 s on 16 vCPUs (Intel Xeon 6975P-C).", "r²SCAN relaxation in our DFT code (216 atoms): 52 s on 16 vCPUs (Intel Xeon).", "r²SCAN residual resistivity in our DFT code, 3 runs (64 to 216 atoms): 32 to 202 s each on 16 vCPUs (AMD EPYC, Intel Xeon, Intel Xeon 6975P-C).", "PBEsol residual resistivity in our DFT code (216 atoms): 127 s on 16 vCPUs (AMD EPYC).", "RPBE residual resistivity in our DFT code (216 atoms): 258 s on 16 vCPUs (AMD EPYC 9755).", "LAK stresses of the perfect crystal, for its volume, in our DFT code (1 atoms): 6 s on 8 vCPUs (AMD EPYC).", "LAK residual resistivity in our DFT code (216 atoms): 317 s on 16 vCPUs (Intel Xeon 6975P-C).", "r²SCAN single point on the perfect supercell in our DFT code, 2 runs (64 to 216 atoms): 6 to 13 s each on 16 vCPUs (AMD EPYC).", "PBEsol single point on the perfect supercell in our DFT code (216 atoms): 13 s on 16 vCPUs (AMD EPYC).", "RPBE single point on the perfect supercell in our DFT code (216 atoms): 14 s on 16 vCPUs (AMD EPYC).", "r²SCAN stresses of the perfect crystal, for its volume, in our DFT code (1 atoms): 4 s on 8 vCPUs (AMD EPYC)."]}